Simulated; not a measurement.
{"formula": "K3TaO4", "space_group": "Fmm2", "property": "orbital make-up of the electronic states", "method": {"name": "r²SCAN, with Löwdin's projections of the states", "program": "our DFT code", "known_error": "In our tests on 61 crystals, our DFT code and VASP agreed within 0.05 eV on a centre and 1 point on a share nine times in ten, but another choice of orbitals often changes a share by 10 to 60% of itself, and typically moves a centre by 0.1 eV, or by 0.3 for an early metal's d and 0.7 for a metal's p."}, "notes": ["Our DFT code projects the states on free atoms' orbitals, made orthogonal by Löwdin's method, and our own script averages over energy, so counts and shares are approximate.", "A shell's centre is the mean energy of the middle 80% of its filled states, over all its element's atoms, and its marks are the means around their 10% and 90% points. Its count includes its share of the bonds, so a formally empty shell has one too.", "What a shell has below the lowest energy that is counted, as in the 2s bands of N, O and F, is left out, so its count can be short.", "Energies are from the valence-band top, and states are counted down to −12 eV, or −17 for K 3p. A shell may have gaps between its marks, so its centre is a mean and needn't be a level. Weight in a distant band can pull a mark far out, and the centre too.", "The shares of the highest filled and the lowest empty state are means over any states that are degenerate with them. Those within 0.3 eV can differ, since a flatter band nearby can outweigh that state.", "These states are calculated without spin–orbit coupling, which would split Ta 5d.", "The remaining notes are on the crystal's structure and ground state.", "In a wide-gap oxide of Ti, V, Nb, Ta, Mo or W, the gap in r²SCAN is typically 0 to 15% below the measured edge of absorption, by our tests."], "caution": "Some of these results are doubtful; see the notes after them.", "structure": {"cell": {"a": 8.087, "b": 10.482, "c": 7.043}, "sites": [["K", "4a", 0, 0, 0], ["K", "8b", 0.25, 0.25, 0.1645], ["Ta", "4a", 0, 0, 0.499], ["O", "8c", 0, 0.1547, 0.3662], ["O", "8d", 0.1805, 0, 0.66]], "relaxed_in": "r²SCAN", "starting_structure": "a calculated one, made by putting other elements into a structure from the Materials Project or the Crystallography Open Database and relaxing it with the learned potential PET-OMat"}, "values": {"filled_shells": {"K 3p": {"electrons_per_atom": 6.0, "centre_eV": -11.67, "lower_mark_eV": -12.1, "upper_mark_eV": -11.4}, "Ta 5d": {"electrons_per_atom": 2.6, "centre_eV": -2.13, "lower_mark_eV": -2.4, "upper_mark_eV": -1.9}, "O 2p": {"electrons_per_atom": 5.0, "centre_eV": -1.09, "lower_mark_eV": -2.3, "upper_mark_eV": -0.1}}, "shares_within_0.3_eV_of_the_valence_band_top_percent": {"O 2p": 97, "the rest": 3}, "shares_within_0.3_eV_of_the_conduction_band_bottom_percent": {"Ta 5d": 1, "O 2p": 1, "the rest": 98}, "shares_of_the_highest_filled_state_percent": {"O 2p": 98, "the rest": 2}, "shares_of_the_lowest_empty_state_percent": {"the rest": 99}}, "ground_state": {"method": "r²SCAN", "program": "our DFT code", "energy_above_hull_meV_per_atom": 37, "magnetic_order": "none"}, "notes_on_the_results": {"notes": ["The highest energy at which K 3p holds most of the states is −11.30 eV, and the next band begins 8.75 eV above that.", "The rest of the states lies in shells that aren't named, such as most elements' outer s, or in no orbital, as between the atoms. At the conduction-band bottom it is so large that the named shells are a poor description. Most metals' empty p shells aren't projected on, so their neighbours' counts and shares take in part of that weight.", "The remaining notes are on the crystal's structure and ground state.", "The crystal's relaxation moved far from the starting structure.", "The crystal lies 37 meV per atom above another structure of this formula, one built by analogy with a form of K₃BiO₄, in space group P-1."]}, "run_times": {"this_property": ["Our DFT code, r²SCAN single point with density of states (8 atoms, 6×6×6 k-mesh, 12×12×12 k-mesh for the density of states): 26 s on 16 vCPUs (Intel Xeon)."]}}